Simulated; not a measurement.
{"what": "The least recoil energy that knocks H off a surface, as in sputtering and in the ion step of plasma atomic layer etching", "surface": "fluorinated monoclinic HfO₂(001), with 7.6 bridging F per nm², then modified (added HF: 1 in the cell, or 0.9 per nm²)", "kick": "It's given to the H atom, along the outward normal.", "series": "Other records change the material, its ending, the modifier, its coverage, the kicked atoms or the angle.", "method": "Born–Oppenheimer molecular dynamics in plane-wave PAW DFT, with r²SCAN in VASP, a cutoff of 400 eV and no dipole correction. It has Γ alone, Gaussian smearing of 0.08 eV, whose free energy it follows, and the PAW files F, H, Hf_pv and O.", "search": "The kicked atoms are given one common velocity, and the rest start still, at 0 K. Velocity Verlet moves them on VASP's forces, with no thermostat and a time step that keeps each move under about 0.1 Å. As bonds stretch, the electrons are solved again from spin-polarised starts, and a lower state is taken. A trial near the threshold then goes back to about where that state became the lower. The energy that it still gains is added to the outward motion of the kicked atoms and their ligands. A trial ends once the leading atom has turned back, or has come clear, with whatever it carries, by 2.5 Å more than the covalent radii's sum and at least 4 Å, or by 0.8 Å less once it's over the whole slab and pulled by under 0.2 eV/Å. One that does neither in 1.6 ps or 700 steps, or that nears the slab's next image, counts as not leaving. One that is clear counts as leaving if it has energy to spare. That is its kinetic energy along the normal, less the binding that remains and the numerical drift of the total energy, of which a hot molecule, or one with atoms that weren't kicked, is charged only its rise's share. The binding comes from the slab and the fragment calculated apart, each neutral and as it stands. Kicks are tried until one that takes it off and one that doesn't lie within 6%. That assumes that a stronger kick never does less, which can fail where the atom runs into others or can take them with it. Where that seemed likely, a weaker kick was tried too.", "limits": "This is one site and one direction, and counts only the first flight. What leaves is taken to be neutral, and the electrons stay in their lowest state that was found. Their total spin is free to change, which a real flight may be too quick for, and would then cost more. There are no vibrations, which would spread the threshold, and no spin–orbit coupling, which would lower it for a heavy open-shell atom. It isn't the ion energy at which sputtering begins, since an ion passes on only part of its energy, and that has to be turned outwards.", "check_against_measurements": "Three thresholds in r²SCAN were checked against electron-beam damage. A threshold's largest part is the energy to free an atom, which was checked by 24 elements' cohesive energies, without zero-point or spin–orbit terms. In r²SCAN those are a mean of 0.36 eV (6%) off, and the differences between elements 0.51 eV (25%), of which 94% have the right sign. The three thresholds meet the marks that were set beforehand, and those differences miss theirs, of 20%. Neither check has a surface of this sort, so it's unchecked.", "slab": "Hf₃₂F₁₇HO₅₆, over 106 Å². The slab was cut from the bulk crystal, with 4 trilayers, of which the lowest is held. Water was split on it, at places that were sought with the learned potential PET-MAD and ranked in r²SCAN+rVV10, and each OH was then replaced by F. Its back has the same ending, which is held too. Of the surface before its modification: A form in which half of the F have changed places with O is lower by about 0.01 eV for each F. The modified layer is the lowest, in r²SCAN+rVV10 in our DFT code, of those that learned potentials proposed after 4,856 trial structures. A plasma leaves a layer that is less ordered, and often thicker. A search found a rearranged form of the unmodified surface that r²SCAN+rVV10 puts 0.20 eV a cell lower, which wasn't used. Its lattice is r²SCAN+rVV10's, from our DFT code. Its free atoms were relaxed in r²SCAN in VASP, to a largest force of 0.04 eV/Å.", "threshold_in_r²SCAN": {"eV": 5.53, "between_eV": [5.385, 5.681], "found": "as the middle of those two kicks, to within 2.7%", "the_H_leaves_just_above_it_as": "H", "ratio_to_the_frozen_removal_energy": 1.02}, "the_kicked_atoms": {"about": "In r²SCAN, before the kick. Bonds are judged by distance, up to 1.25 times the covalent radii's sum, but none is counted between a compound's cations, and only one for an H on a non-metal. Bader's charges scatter by about 0.1 e between like atoms.", "kicked_mass_Da": 1.0, "depth_of_the_H_under_the_highest_atom_Å": 0.04, "bonds_to_the_rest_Å": {"H–O": [0.97]}, "Bader_charges_e": {"the_kicked_H": 0.71, "mean_of_the_atoms_that_hold_it": {"O": -1.32}}, "the_slab's_gap_on_these_k_points_eV": 4.79}, "frozen_removal_energy": {"about": "The energy to take the kicked atoms far away with every atom frozen, theirs and the slab's, as single points on the r²SCAN structure. The slab and the free atoms are each neutral, and each the lowest that a few starting spins led to. The other methods start from r²SCAN's electronic states, and only rVV10 has long-range dispersion. Nothing relaxes, so it's more than a desorption energy.", "eV": {"r²SCAN": 5.41, "r²SCAN+rVV10": 5.44, "PBEsol": 5.57, "RPBE": 5.12, "HSE06": 5.5}, "the_methods": "agree that it costs energy", "spread_eV": 0.45, "spread_%_of_r²SCAN's": 8.3, "moments_in_r²SCAN_μB": {"free H": 1, "the slab that is left": 1.0}}, "trials_in_r²SCAN": [{"kick_eV": 5.385, "outcome": "the H turned back", "after_fs": 28, "steps_calculated": 32, "highest_rise_Å": 1.64, "gained_by_changes_of_spin_state_eV": 0.04, "drift_of_the_total_energy_%_of_the_kick": 0.7}, {"kick_eV": 5.681, "outcome": "H leaves", "after_fs": 23, "steps_calculated": 32, "highest_rise_Å": 2.47, "kinetic_energy_along_the_normal_eV": 0.21, "binding_that_remains_eV": 0.02, "spare_eV": 0.15, "gained_by_changes_of_spin_state_eV": 0.04, "drift_of_the_total_energy_%_of_the_kick": 0.6}, {"kick_eV": 7.873, "outcome": "H leaves", "after_fs": 9, "steps_calculated": 30, "highest_rise_Å": 2.4, "kinetic_energy_along_the_normal_eV": 2.45, "binding_that_remains_eV": 0.03, "spare_eV": 2.39, "gained_by_changes_of_spin_state_eV": 0.01, "drift_of_the_total_energy_%_of_the_kick": 0.4}], "the_slowest_flight_that_left": {"about": "In r²SCAN, after the kick of 5.681 eV. The rise, the kinetic energy and the pull are along the normal, for the centre of mass of the kicked atoms with any ligands that hung on them, less any that have broken away. Their moment is that within the PAW spheres, which hold only part of it.", "columns": ["fs", "rise_Å", "kinetic_energy_eV", "the_cell's_potential_energy_eV", "pull_back_eV_per_Å", "moment_μB"], "rows": [[1.79, 0.53, 3.23, 2.46, 5.67, 0.0], [4.52, 1.04, 1.04, 4.56, 2.46, 0.25], [9.25, 1.54, 0.37, 5.24, 0.57, 0.34], [16.17, 2.04, 0.23, 5.42, 0.09, 0.37]], "hardest_pull_eV_per_Å": 5.88, "at_a_rise_of_Å": 0.35, "as_H_comes_clear": {"angle_from_the_normal_deg": 18, "kinetic_energy_of_its_sideways_motion_eV": 0.02, "kinetic_energy_of_the_slab_eV": 0.03, "largest_move_of_an_atom_of_the_slab_Å": 0.15}}, "least_energy_of_a_particle_that_could_give_the_kick": {"about": "By the kinematics of one elastic head-on collision, from the r²SCAN threshold. They hold only for one direct hit from behind the atom, as by an electron that has crossed a thin foil, and aren't thresholds for a plasma's ions.", "an_ion_eV": {"He": 8.61, "Ne": 30.5, "Ar": 57.6, "Kr": 118.0, "Xe": 183.0}, "an_electron_keV": 2.54}, "tests_of_the_method": {"The frozen removal energy in r²SCAN on a shifted 2×2 mesh": {"eV": 5.42, "difference_eV": 0.01, "difference_%": 0.2}}, "structure": {"about": "In Å, with atoms counted from 0.", "cell": [[10.179, 0.0, 0.0], [0.0, 10.368, 0.0], [0.0, 0.0, 25.2]], "symbols": ["F", "F", "F", "F", "O", "O", "O", "O", "F", "F", "F", "F", "Hf", "Hf", "Hf", "Hf", "Hf", "Hf", "Hf", "Hf", "O", "O", "O", "O", "O", "O", "O", "O", "O", "O", "O", "O", "O", "O", "O", "O", "Hf", "Hf", "Hf", "Hf", "Hf", "Hf", "Hf", "Hf", "O", "O", "O", "O", "O", "O", "O", "O", "O", "O", "O", "O", "O", "O", "O", "O", "Hf", "Hf", "Hf", "Hf", "Hf", "Hf", "Hf", "Hf", "O", "O", "O", "O", "O", "O", "O", "O", "O", "O", "O", "O", "O", "O", "O", "O", "Hf", "Hf", "Hf", "Hf", "Hf", "Hf", "Hf", "Hf", "F", "F", "F", "F", "O", "O", "O", "O", "F", "F", "F", "F", "F", "H"], "positions": [[4.031, 1.17, 2.0], [4.032, 6.354, 2.0], [9.121, 1.17, 2.0], [9.121, 6.354, 2.0], [4.256, 8.927, 2.235], [9.346, 8.927, 2.235], [4.256, 3.742, 2.235], [9.346, 3.743, 2.235], [6.488, 6.151, 2.609], [6.487, 0.966, 2.609], [1.398, 0.966, 2.609], [1.398, 6.151, 2.609], [8.123, 10.096, 3.149], [8.124, 4.912, 3.149], [3.034, 10.096, 3.149], [3.034, 4.912, 3.149], [0.0, 7.572, 3.374], [0.001, 2.387, 3.374], [5.09, 7.572, 3.374], [5.09, 2.387, 3.374], [6.765, 3.53, 3.748], [1.676, 8.714, 3.748], [1.676, 3.53, 3.748], [6.765, 8.714, 3.748], [8.695, 6.424, 4.466], [3.606, 1.24, 4.466], [8.695, 1.24, 4.466], [3.606, 6.424, 4.466], [9.126, 9.078, 4.762], [4.027, 9.079, 4.769], [9.12, 3.893, 4.76], [4.031, 3.891, 4.759], [5.941, 6.786, 5.254], [5.934, 1.602, 5.261], [0.845, 6.792, 5.256], [0.854, 1.6, 5.26], [2.461, 2.776, 5.656], [2.449, 7.967, 5.659], [7.545, 2.771, 5.645], [7.549, 7.959, 5.65], [9.79, 5.414, 6.1], [9.815, 0.22, 6.113], [4.708, 5.411, 6.1], [4.704, 0.226, 6.112], [1.267, 4.225, 6.423], [6.356, 4.219, 6.427], [1.283, 9.411, 6.461], [6.361, 9.412, 6.421], [8.228, 6.51, 7.038], [8.237, 1.325, 7.04], [3.134, 6.512, 7.037], [3.132, 1.324, 7.077], [3.607, 3.837, 7.32], [3.613, 9.037, 7.353], [8.688, 3.846, 7.322], [8.707, 9.026, 7.325], [0.395, 0.946, 7.953], [5.476, 0.936, 7.942], [5.468, 6.124, 7.931], [0.397, 6.14, 7.923], [2.061, 4.965, 8.235], [2.071, 10.14, 8.326], [7.116, 4.934, 8.261], [7.133, 10.11, 8.258], [9.394, 7.584, 8.714], [9.341, 2.384, 8.693], [4.289, 7.595, 8.729], [4.282, 2.374, 8.741], [0.845, 8.733, 9.106], [0.79, 3.582, 9.078], [5.942, 8.698, 9.067], [5.892, 3.55, 9.101], [2.711, 6.468, 9.613], [7.815, 6.446, 9.606], [2.673, 1.308, 9.725], [7.779, 1.262, 9.607], [3.196, 9.12, 9.955], [8.225, 3.913, 9.899], [3.132, 3.954, 9.867], [8.257, 9.103, 9.886], [5.047, 1.647, 10.616], [10.121, 1.673, 10.594], [10.153, 6.838, 10.629], [5.083, 6.788, 10.613], [6.778, 7.914, 10.959], [6.738, 2.76, 11.001], [1.675, 7.958, 10.986], [1.596, 2.825, 10.864], [3.814, 0.263, 11.462], [3.713, 5.442, 11.221], [8.794, 0.256, 11.218], [8.796, 5.442, 11.219], [0.272, 4.228, 11.714], [5.38, 9.273, 11.634], [0.262, 9.409, 11.708], [5.341, 4.192, 11.738], [2.491, 6.59, 12.144], [7.589, 6.6, 12.152], [2.218, 1.404, 12.236], [7.604, 1.438, 12.142], [7.808, 9.171, 12.325], [7.804, 3.997, 12.348], [2.646, 9.16, 12.391], [2.708, 3.91, 12.299], [4.469, 0.741, 13.198], [2.429, 1.617, 13.157]], "held_atoms": [0, 1, 2, 3, 4, 5, 6, 7, 8, 9, 10, 11, 12, 13, 14, 15, 16, 17, 18, 19, 20, 21, 22, 23, 24, 25, 26, 27], "kicked_atoms": [105], "direction_of_the_kick": [0, 0, 1], "moves_of_over_0.2_Å_by_the_end_of_the_trial_at_5.681_eV": {"H 105": [-0.25, -0.44, 2.47]}}, "run_times": ["r²SCAN relaxation in VASP (106 atoms): 562 s on 32 vCPUs (Intel Xeon).", "single point in VASP (r²SCAN), 6 runs (105 to 106 atoms): 93 to 1,310 s each on 32 vCPUs (AMD EPYC, Intel Xeon).", "single points of a free atom or molecule in VASP, in several spin states (r²SCAN) (1 atoms): 19 s on 16 vCPUs (Intel Xeon).", "a leg of a r²SCAN trajectory in VASP, 3 runs (106 atoms): 1,738 to 2,826 s each on 32 vCPUs (AMD EPYC).", "single points in VASP (r²SCAN, r²SCAN+rVV10, PBEsol, RPBE), 2 runs (105 to 106 atoms): 193 to 441 s each on 32 vCPUs (AMD EPYC, Intel Xeon).", "single points of a free atom or molecule in VASP, in several spin states (r²SCAN, r²SCAN+rVV10, PBEsol, RPBE) (1 atoms): 44 s on 16 vCPUs (Intel Xeon).", "r²SCAN single point in VASP, with Bader's charges by critic2 (106 atoms): 124 s on 32 vCPUs (AMD EPYC).", "single points in VASP (r²SCAN, HSE06), 2 runs (105 to 106 atoms): 779 to 1,538 s each on 32 vCPUs (Intel Xeon).", "single points of a free atom or molecule in VASP, in several spin states (r²SCAN, HSE06) (1 atoms): 64 s on 16 vCPUs (AMD EPYC)."]}